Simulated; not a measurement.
{"formula": "AgGaSiSe4", "space_group": "I-4", "property": "point defect", "of": {"defect": "Ag on Ga's site"}, "method": {"name": "HSE06 supercell at one k-point, with the atoms held where r²SCAN+rVV10 left them after a search in PBEsol, and corrected for its size", "program": "VASP 6.6.1, with our DFT code for the band gap and the permittivities, and pydefect 0.10.1 for the correction"}, "notes": ["Charges from +2 to −4 were calculated, in a supercell of 56 atoms whose images lie 11.5 Å apart. There, at one mean-value k-point, away from Γ, VASP relaxed 22 defect structures with PBEsol, and then, with r²SCAN+rVV10, the best at each charge that the defect held. A relaxation stops, often at its first step in the second functional, once it is predicted to gain under 4 meV more in the first or 8 meV in the second, and that gain is counted. One that runs out of steps may have up to 50 meV left. The size correction (after Kumagai and Oba) uses a static permittivity of 9.3 to 10.0 by axis.", "Where Ag has a partly filled d or f shell, its levels are less sure, since its structures and spins come from semilocal functionals, and a hybrid too can misplace such a shell.", "Each charge's spin was chosen at a k-point that splits degenerate levels, and in PBEsol unless another came close there, so a higher one may be the true one. Only the nearest neighbours are listed, so longer bonds may be left out.", "The remaining notes are on the crystal's structure and ground state.", "r²SCAN+rVV10 puts Cu's and Ag's filled d levels too high, so such a compound's gap is typically 0.6 to 1.1 eV too narrow, and can close."], "caution": "Some of these results are doubtful; see the notes after them.", "values": {"host_band_gap_eV": 2.64, "stable_charges": [0, -1, -2], "further_charges_may_be_stable": true, "transition_levels": [{"charges": "0/-1", "above_valence_band_eV": null, "below_conduction_band_eV": null}, {"charges": "-1/-2", "above_valence_band_eV": 1.11, "below_conduction_band_eV": 1.53}]}, "structure": {"cell": {"a": 5.749, "c": 10.253}, "sites": [["Ag", "2a", 0, 0, 0], ["Ga", "2c", 0, 0.5, 0.25], ["Si", "2b", 0, 0, 0.5], ["Se", "8g", 0.2146, 0.2336, 0.6346]], "relaxed_in": "r²SCAN+rVV10", "starting_structure": "a guess, made by putting other elements into a structure that a learned potential had relaxed, and scaling its cell"}, "ground_state": {"method": "r²SCAN+rVV10", "program": "our DFT code", "energy_above_hull_meV_per_atom": 0, "magnetic_order": "none"}, "notes_on_the_results": {"notes": ["VASP then ran HSE06 on six of the defect's structures and on the perfect cell, with the atoms held. Those are the states that were stable in r²SCAN or might become so, with any other spin that lay lowest in PBEsol but that neither of the two could hold, and the hybrid hasn't tested any other charge. The valence-band top is the perfect cell's highest level, moved by r²SCAN's step from its k-point to the true top, and the gap of 2.6 eV is HSE06's by our DFT code.", "A carrier is widely spread in the hybrid. In so small a cell its exchange with itself and the size correction then make its level too deep, so that isn't settled. In our tests such acceptors came out 0.15 to 0.35 eV deeper than measured.", "A charge of +1 isn't counted, since its last carriers are probably the band's own, which only so small a cell holds near the defect.", "As the Fermi level rises through the gap, the defect's charge seems to go from +1 to 0, then −1, then −2. (+1/0) isn't settled, and came out 0.08 eV above the valence-band top and 2.56 eV below the conduction-band bottom. (0/−1) isn't settled, and came out 0.42 eV above the valence-band top and 2.23 eV below the conduction-band bottom. (−1/−2) lies 1.11 eV above the valence-band top and 1.53 eV below the conduction-band bottom.", "Counting from the valence-band top, the study from r²SCAN+rVV10's energies, in the same gap, has (0/−1) not settled; (−1/−2) at 1.27 eV.", "At a charge of −2, it has 4 Se at 2.63 Å, where Ga had 4 Se at 2.43 Å. At a charge of −1, with one unpaired electron and 72% of the atoms' spin on one Ag and four Se, it has 4 Se at 2.58 to 2.63 Å, where Ga had 4 Se at 2.43 Å. At a charge of 0, it has 4 Se at 2.57 to 2.62 Å, where Ga had 4 Se at 2.43 Å. At a charge of +1, with one unpaired electron, it has 4 Se at 2.54 to 2.68 Å, where Ga had 4 Se at 2.43 Å, and lies 0.4 Å off the site.", "At a charge of +1 and 0 a carrier has a wide orbital, which in so small a cell gains up to 0.10 eV too much by exchange with itself, so it may be bound that much less.", "HSE06 often makes so wide a gap too narrow, by a few tenths of an eV or, in the widest, by over 2 eV, so levels may lie further from one edge or both than is given, and one just inside the true gap may be missed."], "on_the_method": {"known_error": "This sort of defect wasn't checked systematically, but donors' levels deeper than 0.1 eV were 0.3 eV from measured ones on average, and anion vacancies' 0.5 eV."}}, "run_times": {"this_property": ["Our DFT code, r²SCAN single point, 2 runs (7 atoms): 9 s (4×4×4 k-mesh) and 13 s (245 k-points) on 4 vCPUs (AMD EPYC).", "Our DFT code, r²SCAN single point with band energies, 2 runs (7 atoms, 4×4×4 k-mesh): 8 s (bands at 13 k-points) and 14 s (bands at 63 k-points) on 4 vCPUs (AMD EPYC).", "Our DFT code, HSE06 single point with band energies (7 atoms, 4×4×4 k-mesh, bands at 3 k-points): 2.2 min on 16 vCPUs (Intel Xeon).", "Our DFT code, r²SCAN single point with band energies (7 atoms, 5×5×5 k-mesh, bands at 4 k-points): 14 s on 4 vCPUs (Intel Xeon).", "Our DFT code, r²SCAN DFPT Γ-point phonons, permittivity and Born charges with their ground state (7 atoms, 5×5×5 k-mesh, further k-points of its own for the field's response): 51 s on 16 vCPUs (Intel Xeon).", "pydefect, finite-size charge corrections, 35 runs: 2 to 3 s each on 4 vCPUs, summing to 76 s.", "Its runs, timed or not, include those on the perfect crystal, and the semilocal search for the defect's structures."]}}